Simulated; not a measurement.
{"material": "amorphous SiO₂/largely crystalline HfO₂ with an oxide layer of 75% Sn and 25% Sc", "family": "dipole layers between amorphous silica and largely crystalline hafnia", "design": {"dopant": "Sc", "codopant": "Sn", "share": 75}, "added_cations_1e14_per_cm2": {"Sc": 1.81, "Sn": 5.44}, "method": "Learned potentials made this structure. NEP89 quenched the two films, and PET-MAD relaxed them, and then, with every mass set to 25 u, melted the middle of the stack at 5000 K, held it at 3200 K for 4.5 ps, cooled it to 1400 K in 9 ps and then to 100 K, and relaxed it. r²SCAN at 500 eV (PAW, Γ point, dipole correction) then relaxed it for up to 12 steps, towards 0.12 eV/Å. Atoms tagged 0 stayed where the potentials put them, and those tagged 2 moved as one body. The undoped stacks' and crystalline oxides' values were calculated beforehand in the DFT code, with the same PAW files. A threshold shift is the vacuum step of a blank, which is the same stack with a layer of HfO₂, less this stack's.", "check_against_measurements": "This method missed its check: for six elements, differences between mean shifts were 0.32 V off, where 0.25 was allowed and predicting no change gives 0.44. That supports a large change's direction, and not its size. The other quantities are unchecked. Measured with Sc alone, in other stacks: −0.05 V for a whole film of its oxide, with fixed charge taken out (Adachi et al., ECS Transactions 11(4), 157, 2007). No measured shift was compared for Sn.", "limits": "There is no silicon channel, gate metal or fixed charge, and the layer was put at the interface by hand. The potentials have no explicit long-range electrostatics. PET-MAD's energies favour large dipoles more than r²SCAN's do, so it probably exaggerates differences between layers. The slab's free faces can set its gap. The melt's height is fixed by an assumed volume for each oxide, which the added thickness mostly repeats.", "note": "This is one small glass. Its step scatters from glass to glass by 0.6 to 1.2 V, depending on the layer, so only the mean of many is a prediction. A state's shares are as the DFT code divides it among the atoms, and another division would give other shares.", "zero_of_the_shifts": "The blank only adds HfO₂ to HfO₂, which should shift nothing, yet its vacuum step lies 0.26 ± 0.05 V from that of the stack with no layer, for an unknown cause. So the zero of these shifts is unsure by about that much, and those from the blank were mostly more negative than the measured ones. This layer's mean shift is negative from the blank and positive from the stack with no layer, so the calculation doesn't show which way it moves a threshold.", "threshold_shift_of_all_cells_V": {"mean": -0.063, "standard_error": 0.071, "cells": 120, "mean_from_the_stack_with_no_layer": 0.221}, "r2SCAN": {"vacuum_step_hafnia_less_silica_eV": -0.485, "slab_gap_eV": 2.264, "highest_filled_state_shares": {"O": 0.94, "Si": 0.0, "Hf": 0.06, "Sc": 0.0, "Sn": 0.0}, "lowest_empty_state_shares": {"O": 0.56, "Si": 0.02, "Hf": 0.05, "Sc": 0.01, "Sn": 0.36}, "threshold_shift_V": 0.031, "largest_force_left_eV_per_angstrom": 0.07, "dopants": {"Sc": {"effective_coordination_number": 5.27, "oxygen_bond_angstrom": 2.125, "share_of_its_oxygens_on_Si": 0.25, "share_of_its_oxygens_on_Hf": 0.67}, "Sn": {"effective_coordination_number": 5.01, "oxygen_bond_angstrom": 2.036, "share_of_its_oxygens_on_Si": 0.37, "share_of_its_oxygens_on_Hf": 0.56}}, "Si_O_Si_bridges": 42, "oxygens_on_one_Si": 12, "O_O_bonds": 0}, "structure_from_the_learned_potentials": {"cell_angstrom": [10.5, 10.5, 30.0], "elements": "O O Si Si Si O O O Si O O Si O O Si O Si O Si Si O O O O O Si O Si O O O O Si O Si Si O O Si O O O O Si O O O O O O Si O O Si O O O O O O Si O Si O Si Si O O O Si Si O O O O O O O Hf O O Hf O Hf O Hf Hf O Hf O Hf Hf O O Hf O O O Hf O O O O O O Hf O O Hf O O Hf O O Hf O Hf O Hf O Hf Hf Hf O Hf O Hf O O O Hf O O O O O O O O O Hf O O Hf Sc O O Sn O O Sn Sn Sn O Sc O O O O Sn Sn O O O O O O", "tags": "11100011100110011011101000011110000000100010011110101111001111101011100022111121112122111221121122212221122111211111211112212211121212112211111211111111111111111111111", "positions_angstrom": [[5.09, 9.333, 11.082], [9.57, 0.886, 10.72], [0.712, 6.528, 11.326], [5.177, 0.056, 7.163], [10.236, 8.836, 7.549], [8.065, 0.122, 8.862], [2.398, 4.488, 14.68], [2.062, 9.863, 10.389], [6.423, 2.59, 11.469], [1.141, 4.42, 7.942], [4.697, 5.555, 5.982], [2.196, 4.04, 16.278], [7.744, 3.519, 11.701], [2.021, 5.082, 5.578], [1.091, 3.98, 6.376], [0.978, 8.012, 11.884], [4.571, 9.065, 12.617], [6.965, 6.523, 7.126], [9.087, 10.06, 9.961], [4.826, 4.671, 9.802], [1.224, 6.358, 9.792], [5.476, 10.496, 8.726], [7.941, 6.9, 9.461], [4.266, 1.364, 6.764], [8.49, 2.088, 7.133], [3.159, 6.142, 6.108], [2.283, 10.496, 5.792], [5.281, 0.225, 10.28], [0.759, 4.7, 16.647], [1.493, 1.926, 10.68], [5.217, 5.875, 10.831], [9.384, 10.019, 6.753], [2.674, 8.983, 6.306], [4.204, 9.258, 6.884], [2.622, 1.268, 6.776], [8.585, 3.684, 6.789], [8.774, 4.814, 7.97], [2.877, 6.382, 7.695], [2.432, 0.869, 9.912], [6.706, 0.15, 6.557], [2.934, 7.616, 5.424], [1.292, 8.655, 7.138], [0.741, 0.138, 12.511], [8.154, 0.487, 7.284], [1.854, 2.555, 6.198], [8.505, 8.968, 11.005], [3.222, 4.648, 9.589], [5.284, 10.116, 13.586], [5.341, 3.353, 10.561], [9.471, 7.399, 7.356], [1.663, 1.552, 15.25], [7.084, 4.106, 6.199], [7.258, 7.002, 12.049], [0.269, 1.45, 11.64], [6.513, 1.087, 10.893], [4.817, 7.474, 12.894], [10.009, 3.853, 5.943], [5.543, 4.683, 8.346], [2.995, 9.307, 12.799], [9.607, 6.422, 11.35], [8.359, 7.354, 10.943], [5.994, 5.228, 13.442], [1.675, 9.446, 11.915], [2.164, 1.002, 8.336], [5.809, 6.374, 12.25], [2.068, 5.464, 8.759], [10.322, 2.741, 12.448], [3.939, 1.128, 10.42], [6.023, 2.44, 13.058], [8.352, 6.4, 7.988], [6.032, 5.204, 6.872], [10.206, 9.215, 9.129], [9.34, 3.332, 22.931], [1.834, 10.192, 22.312], [5.888, 0.932, 15.855], [6.99, 6.668, 19.069], [7.465, 0.32, 18.174], [1.535, 0.333, 18.771], [3.276, 8.592, 22.761], [5.917, 9.296, 19.72], [7.312, 6.781, 22.05], [8.031, 8.855, 19.034], [9.918, 8.676, 24.576], [5.86, 3.725, 21.707], [1.865, 1.597, 24.237], [3.046, 1.556, 22.574], [5.682, 10.329, 17.517], [4.88, 5.733, 21.713], [6.124, 2.947, 16.755], [4.094, 3.374, 22.727], [8.651, 1.413, 22.727], [0.604, 0.027, 20.647], [1.068, 8.623, 20.196], [6.775, 4.748, 23.472], [6.022, 0.042, 21.576], [7.721, 3.302, 18.079], [9.731, 7.026, 22.69], [7.177, 7.739, 24.502], [5.902, 6.612, 23.551], [2.297, 3.258, 18.957], [9.845, 10.167, 22.436], [1.469, 3.548, 22.438], [1.946, 8.644, 24.391], [6.624, 2.116, 22.571], [6.066, 4.979, 16.58], [0.591, 6.918, 24.151], [1.688, 6.808, 22.452], [2.259, 5.114, 20.765], [5.572, 7.405, 20.56], [4.386, 6.855, 18.77], [1.857, 5.023, 24.46], [3.456, 4.959, 19.09], [9.958, 3.584, 18.88], [9.766, 1.553, 17.266], [8.659, 1.686, 19.132], [2.357, 2.408, 16.499], [8.684, 5.236, 22.692], [9.015, 5.519, 17.236], [0.857, 3.398, 20.412], [9.545, 6.997, 19.363], [0.742, 6.715, 20.621], [2.988, 5.169, 22.752], [0.476, 3.38, 24.132], [2.781, 1.497, 14.069], [8.347, 8.535, 23.097], [9.86, 1.415, 24.419], [3.333, 1.42, 19.074], [7.627, 4.337, 20.89], [4.931, 3.953, 19.824], [7.344, 10.329, 23.095], [9.513, 3.493, 16.6], [9.881, 5.206, 24.472], [9.98, 1.839, 20.844], [5.361, 8.384, 22.314], [9.621, 10.238, 19.22], [3.488, 8.079, 20.774], [3.906, 6.759, 23.812], [4.272, 0.016, 22.999], [5.021, 1.853, 18.05], [7.572, 1.058, 20.665], [8.53, 5.135, 19.289], [4.453, 1.185, 20.734], [1.395, 8.374, 17.249], [0.652, 10.265, 24.025], [4.485, 5.267, 15.063], [4.598, 7.048, 15.769], [7.784, 3.047, 15.433], [0.648, 4.137, 13.577], [1.591, 6.349, 18.793], [6.634, 8.576, 17.237], [5.821, 6.807, 17.284], [0.024, 6.886, 17.468], [4.77, 1.408, 14.263], [1.984, 1.641, 20.817], [2.731, 8.414, 18.83], [3.414, 4.788, 17.022], [0.408, 2.621, 14.988], [1.365, 5.401, 12.265], [8.018, 8.84, 20.988], [7.648, 3.944, 13.648], [0.196, 10.141, 17.319], [10.039, 5.052, 20.943], [9.381, 4.747, 14.317], [3.808, 10.023, 18.169], [4.839, 3.219, 15.213], [9.336, 8.59, 17.209], [1.139, 0.111, 15.649]]}, "structure_after_r2SCAN": {"cell_angstrom": [10.5, 10.5, 30.0], "elements": "O O Si Si Si O O O Si O O Si O O Si O Si O Si Si O O O O O Si O Si O O O O Si O Si Si O O Si O O O O Si O O O O O O Si O O Si O O O O O O Si O Si O Si Si O O O Si Si O O O O O O O Hf O O Hf O Hf O Hf Hf O Hf O Hf Hf O O Hf O O O Hf O O O O O O Hf O O Hf O O Hf O O Hf O Hf O Hf O Hf Hf Hf O Hf O Hf O O O Hf O O O O O O O O O Hf O O Hf Sc O O Sn O O Sn Sn Sn O Sc O O O O Sn Sn O O O O O O", "tags": "11100011100110011011101000011110000000100010011110101111001111101011100022111121112122111221121122212221122111211111211112212211121212112211111211111111111111111111111", "positions_angstrom": [[5.104, 9.415, 11.129], [9.553, 0.873, 10.736], [0.7, 6.494, 11.346], [5.177, 0.056, 7.163], [10.236, 8.836, 7.549], [8.065, 0.122, 8.862], [2.172, 4.584, 14.827], [2.073, 9.858, 10.388], [6.352, 2.622, 11.554], [1.141, 4.42, 7.942], [4.697, 5.555, 5.982], [1.967, 4.139, 16.424], [7.673, 3.522, 11.865], [2.021, 5.082, 5.578], [1.091, 3.98, 6.376], [1.044, 7.965, 11.891], [4.569, 9.169, 12.659], [6.965, 6.523, 7.126], [9.08, 10.052, 9.966], [4.82, 4.704, 9.811], [1.218, 6.324, 9.813], [5.476, 10.496, 8.726], [7.93, 6.884, 9.46], [4.266, 1.364, 6.764], [8.49, 2.088, 7.133], [3.159, 6.142, 6.108], [2.283, 10.496, 5.792], [5.277, 0.28, 10.28], [0.521, 4.744, 16.816], [1.464, 1.903, 10.698], [5.144, 5.923, 10.862], [9.384, 10.019, 6.753], [2.674, 8.983, 6.306], [4.204, 9.258, 6.884], [2.622, 1.268, 6.776], [8.585, 3.684, 6.789], [8.774, 4.814, 7.97], [2.877, 6.382, 7.695], [2.417, 0.873, 9.917], [6.706, 0.15, 6.557], [2.934, 7.616, 5.424], [1.292, 8.655, 7.138], [0.709, 0.087, 12.503], [8.154, 0.487, 7.284], [1.854, 2.555, 6.198], [8.477, 8.958, 10.997], [3.222, 4.645, 9.576], [5.2, 10.259, 13.644], [5.332, 3.404, 10.594], [9.471, 7.399, 7.356], [1.463, 1.642, 15.42], [7.084, 4.106, 6.199], [7.236, 6.958, 12.046], [0.25, 1.425, 11.671], [6.495, 1.15, 10.913], [4.852, 7.589, 12.936], [10.009, 3.853, 5.943], [5.543, 4.683, 8.346], [2.985, 9.354, 12.815], [9.596, 6.45, 11.36], [8.334, 7.343, 10.946], [5.863, 5.316, 13.519], [1.677, 9.428, 11.909], [2.164, 1.002, 8.336], [5.754, 6.426, 12.281], [2.068, 5.464, 8.759], [10.324, 2.686, 12.526], [3.925, 1.167, 10.4], [5.843, 2.492, 13.116], [8.352, 6.4, 7.988], [6.032, 5.204, 6.872], [10.206, 9.215, 9.129], [9.027, 3.467, 23.132], [1.522, 10.328, 22.513], [5.598, 1.03, 16.029], [6.658, 6.767, 19.253], [7.155, 0.461, 18.378], [1.232, 0.477, 18.978], [2.964, 8.728, 22.962], [5.62, 9.418, 19.952], [6.995, 6.92, 22.246], [7.731, 8.992, 19.243], [9.606, 8.811, 24.776], [5.552, 3.851, 21.918], [1.552, 1.733, 24.438], [2.733, 1.691, 22.775], [5.382, 10.466, 17.719], [4.575, 5.869, 21.927], [5.863, 3.081, 16.922], [3.781, 3.51, 22.928], [8.339, 1.548, 22.927], [0.295, 0.168, 20.854], [0.744, 8.759, 20.404], [6.463, 4.884, 23.672], [5.705, 0.177, 21.789], [7.437, 3.44, 18.253], [9.418, 7.161, 22.891], [6.865, 7.874, 24.703], [5.589, 6.748, 23.751], [1.984, 3.386, 19.135], [9.532, 10.303, 22.636], [1.157, 3.683, 22.638], [1.633, 8.779, 24.592], [6.324, 2.253, 22.791], [5.793, 5.098, 16.738], [0.279, 7.054, 24.352], [1.376, 6.943, 22.653], [1.948, 5.25, 20.949], [5.252, 7.523, 20.759], [4.058, 6.996, 18.943], [1.545, 5.158, 24.661], [3.13, 5.089, 19.253], [9.665, 3.723, 19.078], [9.485, 1.684, 17.471], [8.34, 1.82, 19.345], [2.154, 2.512, 16.655], [8.372, 5.371, 22.893], [8.777, 5.647, 17.413], [0.555, 3.533, 20.607], [9.225, 7.144, 19.551], [0.437, 6.842, 20.822], [2.676, 5.304, 22.952], [0.164, 3.516, 24.332], [2.595, 1.545, 14.25], [8.035, 8.671, 23.298], [9.548, 1.551, 24.62], [3.05, 1.569, 19.277], [7.313, 4.459, 21.072], [4.601, 4.116, 20.017], [7.032, 10.464, 23.296], [9.292, 3.604, 16.794], [9.568, 5.342, 24.673], [9.672, 1.98, 21.042], [5.049, 8.519, 22.514], [9.315, 10.384, 19.423], [3.164, 8.188, 20.978], [3.594, 6.894, 24.013], [3.96, 0.152, 23.2], [4.735, 2.005, 18.225], [7.255, 1.19, 20.87], [8.223, 5.259, 19.482], [4.164, 1.358, 20.95], [1.094, 8.529, 17.462], [0.34, 10.401, 24.226], [4.267, 5.368, 15.156], [4.365, 7.135, 15.877], [7.561, 3.186, 15.597], [0.474, 4.15, 13.662], [1.267, 6.484, 18.976], [6.298, 8.698, 17.457], [5.496, 6.919, 17.463], [-0.294, 7.072, 17.675], [4.592, 1.504, 14.37], [1.684, 1.782, 21.014], [2.417, 8.565, 19.053], [3.175, 4.891, 17.181], [0.2, 2.696, 15.129], [1.265, 5.341, 12.313], [7.741, 8.967, 21.186], [7.451, 4.008, 13.78], [-0.088, 10.299, 17.515], [9.72, 5.196, 21.135], [9.207, 4.814, 14.331], [3.524, 10.166, 18.42], [4.67, 3.331, 15.284], [9.034, 8.763, 17.406], [0.905, 0.226, 15.861]]}, "run_times": ["melt and quench of 2 cells with the learned potential PET-MAD, 64 runs (167 atoms): 2,119 to 5,516 s each on 4 vCPUs (AMD EPYC, Intel Xeon).", "r²SCAN relaxation, 127 runs (167 atoms): 116 to 1,240 s each on 16 vCPUs (AMD EPYC, Intel Xeon).", "HSE06 single point, 4 runs (167 atoms): 439 to 842 s each on 16 vCPUs (AMD EPYC, Intel Xeon)."]}